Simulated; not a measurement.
{"formula": "UPdSn", "space_group": "P6_3/mmc", "property": "surface energy and work function", "of": {"face": "(1 0 -1 0)", "termination": "PdSn, with 2 U at 1.43 Å beneath it as cut"}, "method": {"name": "r²SCAN on a slab", "program": "dft", "known_error": "In our r²SCAN tests on four faces of Fe and Ni, work functions were 0.25 to 1.0 eV too low, and Fe's mean surface energy matched measurement; other magnets' are untested."}, "notes": ["The slab was started in the crystal's magnetic order, and no other was tried at the face.", "Its f electrons can settle in other orbitals than the crystal's, which isn't checked directly. In our tests that moved a metal's surface energy by about 0.1 J/m², and made an oxide's far too high.", "The surface stress is rough: in our test on one face of a metal, it went from 0.8 to 1.9 N/m with the mesh and the thickness.", "The moments are sizes, for each element's outermost atoms, however deep those lie. Each is within a sphere whose radius is about 0.4 of its atom's shortest bond, so a change in that bond at the face changes the value by that alone.", "The cut breaks 13.7 Pd–Sn (2.85 Å), 13.7 U–Pd (3.21 Å) and 13.7 U–Sn (3.21 Å) bonds per nm², for the two new faces together.", "The slab is bare and stoichiometric. A learned potential (PET-OMat) chose its cut and starting positions, from which r²SCAN relaxed it. A reconstruction may have been missed, and no other thickness was tried.", "The values leave out spin–orbit coupling.", "The remaining notes are on the crystal's structure and ground state.", "A partly filled 5f shell has several states in r²SCAN, and a calculation can end in one that is up to 0.1 eV per atom above the lowest, with another gap and another ranking of the magnetic orders. In our tests, r²SCAN's volumes for metals with moments on uranium ran from 4% too small to 7% too large.", "DFT can miss strong correlation in the 5f bands of uranium, so the real states at the Fermi level may be quite different.", "r²SCAN can give a metal moments that are too large, or that the real one lacks, and can choose the wrong order."], "caution": "The crystal's structure or ground state is in some doubt; see the notes after the results.", "values": {"surface_energy_J_per_m2": 1.29, "work_function_eV": 4.62, "tensile_surface_stress_averaged_over_directions_N_per_m": 2.1, "outer_atoms_move_out_from_slab_middle_A": {"Pd": -0.22, "Sn": 0.02}, "moment_within_spheres_of_topmost_atoms_μB": {"U": 2.49}, "their_moment_within_spheres_in_the_crystal_μB": {"U": 2.49}}, "structure": {"cell": {"a": 4.948, "c": 5.916}, "sites": [["U", "2a", 0, 0, 0], ["Pd", "2c", "1/3", "2/3", 0.25], ["Sn", "2d", "1/3", "2/3", 0.75]], "relaxed_in": "r²SCAN", "starting_structure": "a calculated one from the Materials Project", "slab": {"atoms": 24, "thickness_A": 17.1, "surface_cell": {"a": 4.95, "b": 5.92, "gamma": 90.0}}}, "ground_state": {"method": "r²SCAN", "program": "dft", "energy_above_hull_meV_per_atom": 0, "magnetic_order": "antiferromagnetic"}, "notes_on_the_results": {"notes": ["The remaining notes are on the crystal's structure and ground state.", "The ground state's moments on uranium are the spins alone, without the orbital moments that spin–orbit coupling brings. The real moments on uranium, and their order, may be quite different, and in many such metals they vanish."]}, "run_times": {"this_property": ["The learned potential PET-OMat, first guess at the structure, which DFT may not use (12 atoms): 8 s on 4 vCPUs (Intel Xeon).", "The learned potential PET-OMat, screening and relaxations of candidate slabs, 3 runs (at most 96 atoms): from 40 s (1 face) to 3.8 min (13 faces) on 16 vCPUs (AMD EPYC), summing to 5.2 min.", "r²SCAN relaxation in a fixed cell, 4 runs (spin-polarised, cell with vacuum): from 2.2 min (24 atoms, 56 k-points, 4 steps) to 7.1 min (24 atoms, 40 k-points, 9 steps) on 16 vCPUs (AMD EPYC), summing to 15 min.", "r²SCAN single point, 7 runs (spin-polarised): from 47 s (12 atoms, 847 k-points) to 4.0 min (36 atoms, 70 k-points, cell with vacuum) on 16 vCPUs, summing to 16 min.", "Together these used 9.6 vCPU-hours.", "These runs were for 4 cuts of its faces together."]}}